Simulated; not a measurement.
{"fragment": "BF", "formula": "BF", "face": "Mo(321)", "about": "Part of a network of reactions for the thermal atomic layer deposition of Mo on itself. The slab was cut from the crystal at rev-vdW-DF2's lattice (a = 3.149 Å), and is 8.2 Å thick, with its lowest 45% of atoms held. It has narrow (110) terraces, between close-packed steps. In rev-vdW-DF2's tests of this slab with Cl, CO and an adatom, a finer k-mesh than the energies' moved an energy of adsorption by up to 0.02 eV (0.9%), a wider cell (where the site was the same) by 0.010 eV (0.5%), and more held layers by 0.007 eV (0.4%), where the percentages are of those energies' mean size.", "method": "Plane-wave PAW DFT. rev-vdW-DF2 made the structures and vibrations, from starts that learned potentials proposed, and r²SCAN+rVV10, optB88-vdW and RPBE are single points on those structures. optB88-vdW is close kin to rev-vdW-DF2, so their agreement shows little, and RPBE has no dispersion, so it binds large fragments too weakly. A star marks what is adsorbed. Each fragment is alone in its cell on a clean face, where a film that grows is crowded and rough. Energies are electronic, with no zero-point energy unless they say so. The slab is Mo66, with its lowest 30 atoms held, in a cell of 1.11 nm² by 25 Å, with a dipole correction. Its k-mesh is 2×2 shifted for structures and 3×3 for energies, which are extrapolated from a Gaussian smearing of 0.2 eV. Each energy had a search for lower electronic states. rev-vdW-DF2's also tested for a magnet, and the other methods have spin only where it found one. Free molecules and solids were relaxed in rev-vdW-DF2 too, in cells and meshes of their own, and each method has one cutoff for them and the slab. Atoms count as bonded within 1.22 times the sum of their covalent radii plus 0.1 Å, and hollows of different stacking aren't told apart. Wavenumbers are with the slab held still, so by the reduced mass the stretch of a bond to one of its atoms is too low, by up to about half where that atom is much the lighter.", "search": "The learned potential PET-MAD relaxed 40 starts, which were made by docking it at random sites. It then tried 16 changes to the lowest. Another learned potential relaxed 48 more starts. DFT relaxed 3 of the proposed structures.", "known_errors": ["Against 9 binding energies of H, O and small molecules on Ru, Rh and Ir, derived from measurements, the mean absolute error was 0.33 eV (29% of the mean size) in rev-vdW-DF2, 0.49 (43%) in r²SCAN+rVV10, 0.33 (29%) in optB88-vdW and 0.29 (25%) in RPBE. In rev-vdW-DF2, all of them were too strong. RPBE's error is mostly that of NH₃ and two alkanes, which it binds too weakly or not at all. In rev-vdW-DF2, 7 differences between them of over 0.2 eV (0.61 on average) were 25% off, and 100% had the right sign. So rev-vdW-DF2 missed our pass mark (0.2 eV and 25%, with differences under 50% off and 85% right in sign). Trends between faces are barely tested. No measured case had a halogen, a precursor or a large ligand, or was on Mo or a compound.", "A random 75 early fragments were searched again, about three times as hard and from another seed. In rev-vdW-DF2 that found a state over 0.1 eV lower (3% of a mean formation energy) in 6 of them, by at most 0.8 eV. The larger ones among them had had about 50 to 65 starts on PET-MAD, where later ones have 112."], "formation_energy_eV": {"reaction": "BH3(g) + HF(g) → BF* + 2 H2(g)", "rev-vdW-DF2": -2.8, "r²SCAN+rVV10": -2.92, "optB88-vdW": -2.7, "RPBE": -2.35, "range": "0.57 eV, 21% of their mean size (0.22 eV without RPBE)", "signs": "agree"}, "in_rev-vdW-DF2": {"bonded": "B to 4 Mo", "bonds_to_the_slab_Å": {"B1–Mo(s)": [2.23, 2.37, 2.47, 2.54]}, "own_bonds_Å": {"B1–F2": 1.36}, "bader_charge_e": -0.62, "bader_charges_e": {"B1": 0.25, "F2": -0.87}, "work_function_eV": {"clean": 4.45, "with_it": 4.6}, "d_band_centre_of_the_bonded_atoms_when_clean_eV": -0.2, "largest_move_of_a_slab_atom_Å": 0.06, "wavenumbers_cm-1": "100 114 239 269 295 1104", "poses_and_their_eV_above_it_on_the_structures_mesh": [["B to 4 Mo", 0.0], ["B to 4 Mo", 0.46]], "structure_Å": "B1 0.00 0.00 0.39; F2 0.04 -0.02 1.75; Mo(s) -1.12 0.44 -1.48; Mo(s) 0.93 -1.45 -1.39; Mo(s) 1.86 0.96 -0.72; Mo(s) -1.10 -2.25 0.02"}, "run_times": ["a search for a fragment's poses with the learned potential PET-MAD (68 atoms): 116 s on 16 vCPUs (AMD EPYC).", "relaxations with a learned potential, and not DFT (68 atoms): 9 s on one shared H100.", "rev-vdW-DF2 relaxation of a slab, 4 runs (66 to 68 atoms): 29 to 219 s each on 16 vCPUs (AMD EPYC, Intel Xeon).", "rev-vdW-DF2 single point on a slab, with a search for lower electronic states, 3 runs (66 to 68 atoms): 16 to 300 s each on 16 vCPUs (AMD EPYC).", "r²SCAN+rVV10 single point on a slab, with a search for lower electronic states, 2 runs (66 to 68 atoms): 117 to 142 s each on 16 vCPUs (AMD EPYC).", "optB88-vdW single point on a slab, with a search for lower electronic states, 2 runs (66 to 68 atoms): 36 to 122 s each on 16 vCPUs (AMD EPYC, Intel Xeon).", "RPBE single point on a slab, with a search for lower electronic states, 2 runs (66 to 68 atoms): 34 to 157 s each on 16 vCPUs (AMD EPYC, Intel Xeon).", "rev-vdW-DF2 force constants of an adsorbate by finite differences in the DFT code (68 atoms): 178 s on 16 vCPUs (AMD EPYC)."]}